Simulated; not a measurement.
{"formula": "NaSbS2", "space_group": "C2/c", "property": "doping limits", "method": {"name": "r²SCAN supercells of the charged native defects, at one k-point, corrected for their size, and set against HSE06's band edges", "program": "VASP 6.6.1, with our DFT code for the band edges and the permittivity, and pydefect 0.10.1 for the correction", "known_error": "Where two crystals' limits differed by 0.75 eV or more, the one with the lower value had reached the higher measured carrier density in 26 of 26 p-type pairs, mostly against three oxides, and 36 of 47 n-type ones, and in wide gaps the limits can be too hopeful by 0.7 eV or more."}, "notes": ["The limits are from vacancies of Na, Sb and S; interstitial Na, Sb and S; the antisites S on Na, S on Sb, Na on S, Sb on Na, Na on Sb and Sb on S. Net charges are in brackets, with any spin. With its electrons paired, each is taken at its usual charges, or, if it has none, at growing charges of both signs, up to one that is too great for it, and beyond 4 only as far as its ions' full charges lead. Unpaired electrons are tried where one of those states has a level for them. A listed state needn't be the defect's stable one anywhere in the gap, and at a high charge may include carriers that the host traps beside it. The supercell has 48 atoms, and its images lie 10.8 Å apart. There, at one mean-value k-point, away from Γ, VASP relaxed 56 defect structures with PBEsol, and then, with r²SCAN, each defect's best at each charge that it held. A relaxation stops, often at its first step in the second functional, once it is predicted to gain under 4 meV more in the first or 8 meV in the second, and that gain is counted. One that runs out of steps may have up to 50 meV left. The size correction (after Kumagai and Oba) uses a static permittivity of 9 to 54 by axis.", "A limit is the Fermi level at which the first of these native defects costs nothing, and says nothing of whether a dopant dissolves or is shallow.", "The remaining notes are on the crystal's structure and ground state.", "The gap in r²SCAN is typically 20 to 30% too narrow, by our tests."], "structure": {"cell": {"a": 8.285, "b": 8.328, "c": 6.863, "beta": 124.58}, "sites": [["Na", "4e", 0, 0.1343, 0.25], ["Sb", "4e", 0, 0.6015, 0.25], ["S", "8f", 0.2213, 0.4114, 0.2407]], "relaxed_in": "r²SCAN", "starting_structure": "a measured one from the Crystallography Open Database"}, "values": {"host_band_gap_eV": 1.57, "p_type_limit_above_valence_band_eV": -0.26, "n_type_limit_below_conduction_band_eV": 0.55, "growth_for_these_limits": "the best for each doping"}, "ground_state": {"method": "r²SCAN", "program": "our DFT code", "energy_above_hull_meV_per_atom": 0, "magnetic_order": "none"}, "notes_on_the_results": {"notes": ["Aligned by the mean electrostatic potential, HSE06's valence-band top lies 0.24 eV below r²SCAN's, and its conduction-band bottom 0.16 eV above r²SCAN's, whose gap is 1.18 eV with the supercell's settings. These values leave out spin–orbit coupling, which narrows the ground state's gap by 0.05 eV. The chemical potentials are bounded by the crystal's competing phases, calculated in our DFT code with r²SCAN at 0 K. Any lower form of its own formula is ignored.", "p-type limit: −0.26 eV, counted from the valence-band top into the gap, and so inside the band. Only with the Fermi level there would Sb on Na (2+) cost nothing. By HSE06's edges that is too near the edge to tell whether p-type doping is hindered. This is in the growth that favours p-type doping most, with chemical potentials, counted from the elements at 0 K, of −2.15 eV for Na, −1.09 eV for Sb and 0.00 eV for S, in equilibrium with elemental S and solid Na₃SbS₄.", "In that growth, with the Fermi level at the valence-band top, the formation energies, in the order in which the donors would pin it, are 0.53 eV for Sb on Na (2+), 0.98 eV for the S vacancy (2+), 1.98 eV for S on Na (3+), 0.66 eV for S on Sb (+), 1.43 eV for S on Na (2+, spin 1/2), 2.46 eV for Na on S (3+), 2.53 eV for interstitial Sb (3+), 0.93 eV for interstitial Na (+), 1.04 eV for S on Na (+), 2.77 eV for Na on S (2+, spin 1/2), 2.85 eV for interstitial Sb (2+, spin 1/2) and 2.66 eV for Na on S (+). Where a defect costs more at a greater charge, by these energies it never takes that charge with the Fermi level in the gap. Sb on Na (2+) has 6 S at 2.73 to 2.85 Å, where Na had 6 S at 2.92 to 2.97 Å.", "n-type limit: 0.55 eV, counted from the conduction-band bottom into the gap. With the Fermi level there, the Na vacancy (−) and Na on Sb (2−) cost nothing. This is in the growth that favours n-type doping most, with chemical potentials, counted from the elements at 0 K, of −2.14 eV for Na, 0.00 eV for Sb and −0.54 eV for S, in equilibrium with elemental Sb.", "In that growth, with the Fermi level at the conduction-band bottom, the formation energies, in the order in which the acceptors would pin it, are −0.55 eV for the Na vacancy (−), −1.10 eV for Na on Sb (2−), −1.46 eV for the Sb vacancy (3−), 0.21 eV for S on Na (3−), 0.40 eV for the S vacancy (2−), 0.52 eV for interstitial S (2−), 0.58 eV for S on Na (−), 0.84 eV for Sb on S (−), 3.15 eV for Na on S (3−) and 1.06 eV for the S vacancy (−, spin 1/2). For Na on S (−) there is only a rough estimate from PBEsol, by which it would pin the Fermi level later. Around the Na vacancy (−), its 6 nearest S (at first 2.92 to 2.97 Å away) move about 0.1 Å outwards.", "Interstitial Sb (5+), interstitial Sb (4+), Sb on Na (4+) and Sb on Na (3+) are left out, since each doesn't hold that charge here, and takes electrons from the valence band or from distant atoms. Na on S (2−) is left out, since it doesn't hold that charge here, and gives electrons to the conduction band or to distant atoms. Whether a defect holds a charge was tested only in PBEsol or r²SCAN, so a state that is left out might be held with the Fermi level between r²SCAN's band edge and HSE06's. The p-type limit lies beyond r²SCAN's own band edge, so such a state could pin the Fermi level sooner. A hole or an electron in a wide orbital that is made of a band's own states is taken to move with that band's edge from r²SCAN to HSE06. The formation energies above include that change, which is 0.48 eV for S on Na (3+), 0.24 eV for S on Na (2+, spin 1/2), 0.24 eV for Na on S (2+, spin 1/2), 0.16 eV for the S vacancy (−, spin 1/2) and 0.32 eV for Na on S (3−).", "The remaining notes are on the crystal's structure and ground state.", "The crystal's relaxation began in space group P-1 with 8 atoms in the primitive cell, and ended within 0.03 Å of the higher symmetry of space group C2/c."]}, "run_times": {"this_property": ["Our DFT code, r²SCAN single point, 2 runs (8 atoms): 5 s (4×4×4 k-mesh) and 21 s (240 k-points) on 4 vCPUs (Intel Xeon 6975P-C).", "Our DFT code, r²SCAN single point with band energies, 2 runs (8 atoms): 7 s (100 k-points, bands at 4 k-points) and 15 s (4×4×4 k-mesh, bands at 198 k-points) on 4 vCPUs (Intel Xeon 6975P-C).", "Our DFT code, HSE06 single point with band energies (8 atoms, 100 k-points, bands at 2 k-points): 1.7 min on 16 vCPUs (AMD EPYC).", "Our DFT code, r²SCAN DFPT Γ-point phonons, permittivity and Born charges with their ground state (8 atoms, 150 k-points, 448-point k-mesh for the density and further k-points of its own for the field's response): 2.0 min on 16 vCPUs (AMD EPYC).", "pydefect, finite-size charge corrections, 79 runs: 1 to 4 s each on 4 vCPUs, summing to 3.1 min.", "Its runs, timed or not, include those on the perfect crystal, and any on an element, but not those behind its hull of competing phases."]}}